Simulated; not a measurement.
{"formula": "HfMnAu4", "space_group": "P4/mmm", "property": "magnetic ground state among collinear orders", "method": {"name": "r²SCAN", "program": "dft", "known_error": "On metals of V to Ni other than oxides and halides in our tests, it told rightly whether a magnet has a net moment or is an antiferromagnet in 82 of 96, made strong magnets' net moments 14% too large on average, and gave moments to 13 of 22 that have no magnetic order. Its competing phases and elements may have used any of our builds. Put on one zero, their energies agreed within 0.13 meV per atom in nine of ten, but about one magnetic run in fifty ended in another state."}, "notes": ["The moments are spins alone, and a site's is that within a sphere whose radius is about 0.4 of its atom's shortest bond.", "A label such as Au1 counts that element's sites, in the structure's order.", "The values with spin–orbit coupling rest on a further run, with no atom moved and the spins started along c. All the others leave it out.", "The polarisation is averaged over about 0.1 eV.", "Moments that are too large can reverse the polarisation's sign, as they do in iron.", "In our tests r²SCAN made most magnetic metals' net moments too large, a few by over half. A weak moment can be several times too large, and even a large one may not be real."], "caution": "Some of these results are doubtful; see the notes after them.", "values": {"magnetic_order": "ferromagnetic", "kind_of_order_is_decided_in_this_method": true, "net_moment_μB_per_formula_unit": 4.23, "magnetisation_T": 0.46, "site_moments_μB": {"Hf": -0.05, "Mn": 4.26, "Au1": 0.03}, "spin_polarisation_at_fermi_level_percent": 26, "with_spin_orbit": {"sizes_of_spin_moments_μB": {"Mn": 4.25}, "net_spin_moment_μB_per_formula_unit": 4.21}, "without_it_on_the_same_k_points": {"sizes_of_spin_moments_μB": {"Mn": 4.25}, "net_spin_moment_μB_per_formula_unit": 4.21}, "list_of_orders": [{"order": "parallel spins", "energy_meV_per_magnetic_atom": 0}, {"order": "spins opposed in none of the Mn–Mn pairs at 3.49 Å, none at 4.93 Å and all at 8.73 Å", "energy_meV_per_magnetic_atom": 12.7}, {"order": "spins opposed in 1/4 of the Mn–Mn pairs at 3.49 Å, half at 4.93 Å and none at 8.73 Å", "energy_meV_per_magnetic_atom": 66}, {"order": "spins opposed in half of the Mn–Mn pairs at 3.49 Å, half at 4.93 Å and all at 8.73 Å", "energy_meV_per_magnetic_atom": 78}, {"order": "spins opposed in all of the Mn–Mn pairs at 3.49 Å, none at 4.93 Å and all at 8.73 Å", "energy_meV_per_magnetic_atom": 147}]}, "structure": {"cell": {"a": 3.488, "c": 8.725}, "sites": [["Hf", "1a", 0, 0, 0], ["Mn", "1d", 0.5, 0.5, 0.5], ["Au", "2g", 0, 0, 0.3399], ["Au", "2h", 0.5, 0.5, 0.1682]], "relaxed_in": "r²SCAN", "starting_structure": "a calculated one from the Open Quantum Materials Database"}, "ground_state": {"method": "r²SCAN", "program": "dft", "energy_above_hull_meV_per_atom": 24}, "notes_on_the_results": {"notes": ["By their coarse meshes of k-points, the list's energies can be several meV off.", "The crystal lies 24 meV per atom above another structure of this formula, one built by analogy with a form of LiHfAu₄, in space group C2/m.", "This is the lowest state found from eight collinear starts. The list's distances and energies, per Mn, are from rougher runs with fewer k-points, on the structure relaxed from parallel spins. With the two compared states relaxed and with the full k-points, the best other state lies 15.4 meV per Mn higher. The list leaves out further states, from +113 up."]}}